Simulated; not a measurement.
{"formula": "CuZnRhO4", "space_group": "Imma", "property": "magnetic ground state among collinear orders", "method": {"name": "r²SCAN", "program": "dft", "known_error": "On oxides and halides that come out as metals without a U in our tests, it told rightly whether a magnet has a net moment or is an antiferromagnet in 25 of 44, and gave moments to 32 of 38 that have no magnetic order. Its competing phases and elements may have used one too. Put on one zero, their energies agreed within 0.13 meV per atom in nine of ten, but about one magnetic run in fifty ended in another state."}, "notes": ["The moments are spins alone, and a site's is that within a sphere whose radius is about 0.4 of its atom's shortest bond.", "A label such as O1 counts that element's sites, in the structure's order.", "r²SCAN binds monovalent Cu in oxides too weakly against divalent Cu and the metal, by about 0.1 eV for each Cu atom in our test against measurement. So it makes Cu₂O unstable against CuO and Cu, though the real one is stable.", "Without a U, r²SCAN can turn an insulating oxide or halide with moments into a metal.", "r²SCAN can give a metal moments that are too large, or that the real one lacks, and can choose the wrong order."], "caution": "Some of these results are doubtful; see the notes after them.", "structure": {"cell": {"a": 5.875, "b": 6.013, "c": 8.392}, "sites": [["Cu", "4c", 0.25, 0.25, 0.25], ["Zn", "4e", 0, 0.25, 0.6315], ["Rh", "4a", 0, 0, 0], ["O", "8h", 0, 0.0227, 0.2402], ["O", "8i", 0.2299, 0.25, 1.0096]], "relaxed_in": "r²SCAN", "starting_structure": "a calculated one from the Alexandria database"}, "values": {"magnetic_order": "ferromagnetic", "kind_of_order_is_decided_in_this_method": false, "net_moment_μB_per_formula_unit": 2.0, "magnetisation_T": 0.31, "site_moments_μB": {"Cu": 0.93, "Rh": 0.18, "O1": 0.26, "O2": 0.15}, "spin_polarisation_at_fermi_level_percent": -100, "whole_band_gap_of_the_insulating_spin_eV": 1.75, "list_of_orders": [{"order": "parallel spins", "energy_meV_per_magnetic_atom": 0}, {"order": "spins opposed in half of the Cu–Cu pairs at 2.94 Å, half at 5.16 Å and all at 6.01 Å", "energy_meV_per_magnetic_atom": 5.7}, {"order": "spins opposed in none of the Cu–Cu pairs at 2.94 Å, all at 5.16 Å and none at 6.01 Å", "energy_meV_per_magnetic_atom": 8.2}, {"order": "spins opposed in half of the Cu–Cu pairs at 2.94 Å, half at 5.16 Å and none at 6.01 Å", "energy_meV_per_magnetic_atom": 10.5}, {"order": "spins opposed in all of the Cu–Cu pairs at 2.94 Å, none at 5.16 Å and none at 6.01 Å", "energy_meV_per_magnetic_atom": 26}]}, "ground_state": {"method": "r²SCAN", "program": "dft", "energy_above_hull_meV_per_atom": 30}, "notes_on_the_results": {"notes": ["By their coarse meshes of k-points, the list's energies can be several meV off.", "The polarisation is averaged over about 0.1 eV, and is negative since it favours the minority spin.", "The magnetic order is undecided, since the lowest states are too close to rank with confidence. One of them has opposed spins and no net moment, and the values are for another.", "This is the lowest state found from 19 collinear starts. The list's distances and energies, per Cu, are from rougher runs with fewer k-points, on the structure relaxed from parallel spins. With the two compared states relaxed and with the full k-points, the best other state lies 3.9 meV per Cu higher. The list leaves out further states, from +33 up.", "It is a half-metal, with its gap in the majority spin."]}}